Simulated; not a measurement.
{"formula": "MgTi4Se8", "space_group": "R-3m", "property": "relaxed structure and formation energy", "method": {"name": "r²SCAN", "program": "dft", "known_error": "On compounds other than oxides and halides in our tests, it missed measured formation enthalpies by 0.06 eV per atom and volumes by 1.6% on average. Its competing phases and elements may have used any of our builds. Put on one zero, their energies agreed within 0.13 meV per atom in nine of ten, but about one magnetic run in fifty ended in another state."}, "notes": ["A learned potential took the relaxation's first steps, and DFT finished it. No distortion of lower symmetry was looked for, except any that an order of spins or orbitals brings, so the crystal may be unstable against one.", "The hull is built from a list of measured and predicted phases of these elements, in the same method. Most of those were relaxed by a learned potential and then loosely by DFT, which in a few left the potential's cell as it was.", "In our tests the cohesive energies of 22 transition metals missed by 0.4 eV per atom on average, and a compound carries its elements' errors in proportion.", "The states at the Fermi level are averaged over about 0.1 eV.", "A label such as Ti1 counts that element's sites, in the structure's order.", "The formation energy is relative to hcp Mg, ω-Ti (lower in r²SCAN than its usual form) and trigonal Se.", "Without a U, r²SCAN can turn an insulating sulfide or selenide with moments into a metal, as r²SCAN did GaV₄S₈ in our tests, though most such metals had no gap in HSE06 either.", "r²SCAN can give a metal moments that are too large, or that the real one lacks, and can choose the wrong order."], "values": {"formation_energy_eV_per_atom": -1.332, "energy_above_hull_meV_per_atom": 20, "cohesive_energy_eV_per_atom": 4.46, "band_gap_eV": 0.0, "states_at_fermi_level_per_eV_per_atom": 0.47, "unenhanced_sommerfeld_coefficient_mJ_per_K2_per_mol_of_atoms": 1.12, "density_g_per_cm3": 4.84, "volume_Å3_per_atom": 22.39, "magnetic_order": "ferromagnetic", "kind_of_order_is_decided_in_this_method": true, "net_moment_μB_per_formula_unit": 1.8, "dimensions_of_bonding": 3, "is_polar": false, "nearest_neighbours_Å": {"Ti–Se": 2.56, "Mg–Se": 2.69}, "neighbours": {"Mg": "6 Se at 2.69 Å [MgSe₆ octahedron, angles 84 to 96°]", "Ti1": "6 Se at 2.58 Å [TiSe₆ octahedron]", "Ti2": "6 Se (2 at 2.56 and 4 at 2.59 Å) [TiSe₆ octahedron]", "Se1": "3 Ti at 2.56 Å", "Se2": "3 Ti (1 at 2.58 and 2 at 2.59 Å) and 1 Mg at 2.69 Å"}, "shortest_distances_of_other_pairs_Å": {"Ti–Ti": 3.6, "Mg–Ti": 3.85}, "lowest_mixture_of_other_formulas": [{"formula": "Ti13Se24", "space_group": "P-1", "share_of_atoms": 0.534, "formation_energy_eV_per_atom": -1.317, "structure_is_by_analogy": true}, {"formula": "Ti5Se8", "space_group": "C2/m", "share_of_atoms": 0.312, "formation_energy_eV_per_atom": -1.353, "structure_is_by_analogy": true}, {"formula": "MgSe", "space_group": "P6_3mc", "share_of_atoms": 0.154, "formation_energy_eV_per_atom": -1.473, "structure_is_from": "the Materials Project"}], "energy_above_that_mixture_meV_per_atom": 20}, "structure": {"cell": {"a": 7.2, "c": 19.447}, "sites": [["Mg", "3a", 0, 0, 0], ["Ti", "3b", 0, 0, 0.5], ["Ti", "9d", 0.5, 0, 0.5], ["Se", "6c", 0, 0, 0.2437], ["Se", "18h", 0.1662, 0.8338, 0.5789]], "relaxed_in": "r²SCAN", "before_relaxation": {"source": "a calculated one, made by putting other elements into a structure from the Materials Project or the Crystallography Open Database and relaxing it with the learned potential PET-OMat", "space_group": "R-3m", "cell": {"a": 7.135, "c": 19.844}, "sites": [["Mg", "3a", 0, 0, 0], ["Ti", "3b", 0, 0, 0.5], ["Ti", "9d", 0.5, 0, 0.5], ["Se", "6c", 0, 0, 0.2441], ["Se", "18h", 0.1656, 0.8344, 0.579]]}}, "notes_on_the_results": {"notes": ["Through its 6 Se, Mg shares edges with 6 Ti, and corners with 6 Ti. Through its 6 Se, Ti1 shares edges with 6 Ti, and corners with 6 Mg. Through its 6 Se, Ti2 shares edges with 2 Mg and 6 Ti.", "Another structure of this formula, one from Alexandria in space group C2/m, lies 17 meV per atom below the crystal. That structure has a formation energy of −1.349 eV per atom and 22.3 Å³ per atom, and is listed with 13 atoms in its primitive cell. On its own mesh of k-points, that structure's gap is zero in r²SCAN (a full calculation may find another magnetic order, and a gap that differs by about 1 eV).", "The MgSe in the mixture lies 11 meV per atom below a measured form, which is in space group Fm-3m (COD 9008673).", "The relaxed crystal is itself among the listed phases, one built by analogy."]}, "run_times": {"relaxation_and_ground_state": ["r²SCAN single point, 5 runs (13 atoms): from 9 s (5×5×5 k-mesh, light settings) to 33 s (5×5×5 k-mesh, spin-polarised, light settings) on 4 vCPUs (Intel Xeon), summing to 93 s.", "r²SCAN single point, 8 runs (spin-polarised): from 7 s (26 atoms, 64 k-points, light settings) to 58 s (13 atoms, 7×7×7 k-mesh) on 16 vCPUs, summing to 3.7 min.", "r²SCAN relaxation (13 atoms, 162 k-points, spin-polarised, 5 steps): 45 s on 16 vCPUs (Intel Xeon).", "r²SCAN single point (13 atoms, 5×5×5 k-mesh, spin-polarised, light settings): 22 s on 16 vCPUs (Intel Xeon).", "r²SCAN single point with band energies, 2 runs (13 atoms, 400 k-points, spin-polarised): 12 s (bands at 3 k-points) and 21 s (bands at 101 k-points) on 16 vCPUs (AMD EPYC).", "Together these used 92 vCPU-minutes."]}}